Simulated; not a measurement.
{"formula": "CuBSe2", "space_group": "I-42d", "property": "surface energy and band edges", "of": {"face": "(1 0 1)", "terminations": ["Cu, with Se at 0.58 Å beneath it as cut", "Se, with B at 0.36 Å beneath it as cut"]}, "method": {"name": "r²SCAN on a slab, with HSE06 for the band edges that are marked so", "program": "dft", "known_error": "In our tests on ten faces, ionisation energies were on average 0.4 eV off in HSE06 and 0.8 in r²SCAN, and up to 1.1 and 1.7 too low (MgO), and seven faces' affinities 0.3 and 0.4 eV off on average, and up to 0.9 and 1.2; the surface energy is untested."}, "notes": ["The band edges are the crystal's own, and leave out the face's states in the gap, which either side may hold.", "The cut breaks 10.3 Cu–Se (2.38 Å) and 3.4 B–Se (2.09 Å) bonds per nm², for the two new faces together.", "The slab's two sides differ, so its energy and stress are their means, and any pair of numbers is in the order of the terminations.", "The slab is bare and stoichiometric. A learned potential (PET-OMat) chose its cut and starting positions, from which r²SCAN relaxed it, with its middle held. A reconstruction may have been missed.", "The remaining notes are on the crystal's structure and ground state.", "r²SCAN puts Cu's and Ag's filled d levels too high, so such a compound's gap is typically 0.6 to 1.1 eV too narrow, and can close."], "values": {"mean_surface_energy_J_per_m2": 0.48, "ionisation_energy_eV": [4.68, 5.18], "electron_affinity_eV": [2.97, 3.46], "ionisation_energy_hse06_eV": [5.15, 5.66], "electron_affinity_hse06_eV": [2.76, 3.27], "empty_surface_states_below_conduction_bottom_eV": 0.32, "mean_tensile_surface_stress_averaged_over_directions_N_per_m": -0.2, "outer_atoms_move_out_from_slab_middle_A": [{"Cu": -0.64}, {"Se": -0.13}]}, "structure": {"cell": {"a": 5.287, "c": 9.67}, "sites": [["Cu", "4a", 0, 0, 0], ["B", "4b", 0, 0, 0.5], ["Se", "8d", 0.2964, 0.25, 0.125]], "relaxed_in": "r²SCAN", "starting_structure": "a calculated one from the Materials Project", "slab": {"atoms": 40, "thickness_A": 23.2, "surface_cell": {"a": 5.29, "b": 6.11, "gamma": 115.6}}}, "ground_state": {"method": "r²SCAN", "program": "dft", "energy_above_hull_meV_per_atom": 42, "magnetic_order": "none"}, "notes_on_the_results": {"notes": ["Relaxing forms new Cu–Cu bonds of 2.56 Å."]}, "run_times": {"this_property": ["The learned potential PET-OMat, first guess at the structure, which DFT may not use (8 atoms): 11 s on 4 vCPUs (Intel Xeon).", "The learned potential PET-OMat, screening and relaxations of candidate slabs, 3 runs (at most 128 atoms): from 63 s (1 face) to 5.4 min (13 faces) on 16 vCPUs (AMD EPYC), summing to 8.5 min.", "r²SCAN relaxation in a fixed cell, 6 runs (cell with vacuum): from 43 s (24 atoms, 9 k-points, 6 steps) to 14 min (72 atoms, 10 k-points, 6 steps) on 16 vCPUs (AMD EPYC), summing to 30 min.", "r²SCAN single point, 6 runs: from 5 s (8 atoms, 96 k-points) to 52 s (24 atoms, 16 k-points, cell with vacuum) on 4 vCPUs (AMD EPYC), summing to 2.2 min.", "r²SCAN single point, 7 runs (cell with vacuum): from 48 s (24 atoms, 16 k-points) to 5.7 min (72 atoms, 12 k-points) on 16 vCPUs, summing to 13 min.", "r²SCAN single point with band energies, 3 runs (cell with vacuum): from 1.9 min (40 atoms, 16 k-points, bands at 20 k-points) to 14 min (72 atoms, 12 k-points, bands at 18 k-points) on 16 vCPUs, summing to 19 min.", "r²SCAN single point with band energies (8 atoms, 75 k-points, bands at 1 k-point): 3 s on 4 vCPUs (AMD EPYC).", "HSE06 single point with band energies (8 atoms, 75 k-points, bands at 2 k-points): 39 s on 16 vCPUs (AMD EPYC).", "HSE06 single point, 2 runs (24 atoms, cell with vacuum): 3.2 min (4 k-points) and 4.1 min (6 k-points) on 16 vCPUs.", "HSE06 single point (48 atoms, 8 k-points, cell with vacuum): 40 min on 32 vCPUs (AMD EPYC).", "Together these used 43 vCPU-hours.", "These runs were for 3 cuts of its faces together."]}}